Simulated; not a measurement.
{"subject": "GaSb with O on 3.12% of the Sb sites (5.5×10²⁰ cm⁻³)", "series": ["Dopants on 3.12% of the Sb sites of GaSb (5.5×10²⁰ cm⁻³)", "O on Sb in GaSb"], "host": {"name": "GaSb", "space_group": "F-43m", "conventional_vectors_ang": {"a": [0.0, 0.0, -6.105], "b": [0.0, 6.105, 0.0], "c": [6.105, 0.0, 0.0]}, "about": "Its lattice was relaxed beforehand in our DFT code, with r²SCAN+rVV10.", "conduction_edge_at": "Γ", "valence_edge_at": "Γ"}, "cell": {"about": "One neutral dopant in a periodic cell with the undoped lattice, so the dopants form an ordered array, all of them substitutional, with no pairs, clusters or compensating defects. It doesn't show whether so much can be dissolved, or how much of it would be active in a real sample. In particular, one neutral dopant can't form a negative DX centre by taking another's electron.", "formula": "Ga32Sb31O", "nearest_dopants_apart_ang": 12.2, "vectors_ang": [[12.209, 0.0, 0.0], [0.0, 12.209, 0.0], [0.0, 0.0, 12.209]]}, "structure": {"method": "r²SCAN in VASP 6.6.1 (our patched build), on a k-mesh of 3×3×3, through Γ, with our own optimiser. PBEsol first relaxed 6 starts with no symmetry in a cell of 64 atoms: the dopant on its site, with its neighbours moved out or in, with a bond broken in either of two ways, and shaken. r²SCAN then relaxed the lowest few there, each with the symmetry that it nearly had, and the best once more with no symmetry and a bond stretched. A form with less symmetry is taken only if it's lower by about 0.03 eV. In r²SCAN, a dopant whose valence differs from the replaced atom's began with a moment, and unless one is given lost it, or was lower without it. A hybrid's own relaxation, which wasn't run, might trap a carrier that this leaves free.", "site": "Sb site, beside 4 Ga", "point_group": "3m", "keeps_the_site's_symmetry": false, "dopant's_move_ang": 0.55, "bonds_ang": ["Ga 2.008", "Ga 2.008", "Ga 2.008", "Ga 3.448"], "the_replaced_atom's_bonds_ang": ["Ga 2.643", "Ga 2.643", "Ga 2.643", "Ga 2.643"], "atoms_near_the_dopant_ang": ["O 0.000 0.000 0.000", "Ga -1.446 -0.985 -0.985", "Ga 0.985 1.446 -0.985", "Ga 0.985 -0.985 1.446", "Ga -1.991 1.991 1.991", "Sb -0.286 -2.697 -2.697", "Sb 2.697 0.286 -2.697", "Sb 2.697 -2.697 0.286", "Sb -0.299 3.240 -2.623", "Sb -0.299 -2.623 3.240", "Sb 2.623 0.299 3.240", "Sb 2.623 3.240 0.299", "Sb -3.240 0.299 -2.623", "Sb -3.240 -2.623 0.299"], "other_forms": [{"energy_over_it_eV": 0.12, "site": "Sb site, beside 4 Ga", "point_group": "-43m", "keeps_the_site's_symmetry": true, "dopant's_move_ang": 0.0, "bonds_ang": ["Ga 2.185", "Ga 2.185", "Ga 2.185", "Ga 2.185"]}], "notes": ["Another site or form lies close, and the other methods might prefer it."]}, "lattice_strain": {"method": "r²SCAN in VASP 6.6.1 (our patched build): the doped cell's stress, less the undoped cell's and corrected for the plane waves' cutoff and the forces left on its atoms, over the host's stiffness. This is the strain that would free the cell, to first order, averaged over the dopant's orientations. It includes the free carriers' own effect. The bands below are at the undoped lattice, and the gap's further change is the undoped host's under this strain, in r²SCAN.", "known_error": "Against measured lattices, for 17 dopants in Si, Ge, diamond, GaAs, GaSb and two oxides, the median error in the strain over the dopants' density was 0.25 Å³, or 9%, with every sign right, which passed our check. In those oxides, Nb's in SrTiO₃ was 1% too large, and Sn's in In₂O₃ 37% too small. It has no layered host.", "mean_linear_strain_percent": -0.44, "linear_strain_over_the_dopants'_density_ang3": -8.0, "gap's_further_change_eV": 0.101}, "bands": {"method": "Each method is a self-consistent run in VASP 6.6.1 (our patched build) on the structure above, with a Gaussian smearing of 0.08 eV and no spin–orbit coupling. Our own script unfolds its orbitals by projecting them on the host's Bloch states. A doped cell's band edge is where most of the weight of the host's edge state has gone, so the dopant's own states may lie in the gap beyond it. Where the dopant splits degenerate states, an edge or valley is the mean of those that fold onto one k-point of the cell. Changes are from the same cell with no dopant, and an edge's own shift is against the mean potential at the cores of the host's atoms beyond the dopant's neighbours. A share on an atom is that of the weight within all the atoms' spheres. Carriers count as free where over half of their orbital (or 35%, if that gives a whole number of them) lies on the host's few states nearest the edge, or nearly all on its nearest dozen, and the edge itself holds some. Two filled orbitals that share one such state evenly count as one. The plane waves reach 430 eV, with the PAW files Ga_d_GW, O_GW and Sb_GW. Levels are from the doped cell's valence edge, and their ranges are over the k-points that were run. The dopant's own are the states with over a quarter of their weight on it, within the energies that were looked at. For these levels, an edge that isn't well defined is taken as the undoped cell's, aligned by the potential at the cores, or, in a cell with no free carriers or partly filled band, as its lowest empty level, if that is higher.", "known_error": "Which of a dopant's carriers are bound, and its own levels, weren't checked against measurements, and one dopant in a cell can't be a mixture of charge states. Mo on 6.25% of In₂O₃'s In sites has no free electrons here in HSE06, though measured Mo-doped films have 2 to 5×10²⁰ cm⁻³. In our tests on F in ZnO and Al in Si, a cutoff of 620 eV with finer grids moved the meta-GGAs' change of gap, Fermi level and mass by at most 1%. For Al in 54 atoms of Si, a finer k-mesh moved HSE06's by 3%, 1% and under 1%. The array's shape matters. For 147 dopants in two shapes of cell, scaled to one concentration, r²SCAN's change of gap differed by a median of 0.012 eV (28% of it), and for one in ten by over 0.04 eV, or more than its own size. ", "r²SCAN, a meta-GGA": {"k_mesh": "5×5×5, through Γ", "spin": "It was run without spin.", "outcome": "The dopant mixes so strongly with the host's conduction band that its electrons are neither clearly free nor clearly bound, so they are given no number, Fermi level or mass.", "conduction_edge": {"note": "It isn't well defined, since the dopant spreads its weight over levels that lie well apart.", "split_between": [{"shift_eV": -0.89, "weight_percent": 32}, {"shift_eV": 0.101, "weight_percent": 50}]}, "valence_edge": {"shift_eV": -0.113, "weight_kept_percent": 85, "on_the_dopant_percent": 1.0}, "next_valleys": [{"band": "conduction", "at": "L", "from_the_edge_when_undoped_eV": 0.194, "change_eV": null}, {"band": "conduction", "at": "0.81 of the way from Γ to X", "from_the_edge_when_undoped_eV": 0.557, "change_eV": null}], "impurity_bands_in_the_gap": [{"mean_eV": 0.46, "range_eV": [0.0, 0.68], "filled_percent": 50, "on_the_dopant_percent": 5, "on_its_neighbours_percent": 26, "can_hold_electrons": 2}], "energies_looked_at_eV": [-1.2, 2.1]}, "TASK, a meta-GGA made for band gaps": {"k_mesh": "5×5×5, through Γ", "spin": "It was run without spin.", "outcome": "The dopant mixes so strongly with the host's conduction band that its electrons are neither clearly free nor clearly bound, so they are given no number, Fermi level or mass.", "conduction_edge": {"note": "It isn't well defined, since the dopant spreads its weight over levels that lie well apart.", "split_between": [{"shift_eV": -0.938, "weight_percent": 33}, {"shift_eV": 0.105, "weight_percent": 37}, {"shift_eV": 0.17, "weight_percent": 13}]}, "valence_edge": {"shift_eV": -0.113, "weight_kept_percent": 86, "on_the_dopant_percent": 0.9}, "next_valleys": [{"band": "conduction", "at": "L", "from_the_edge_when_undoped_eV": 0.225, "change_eV": null}, {"band": "conduction", "at": "0.81 of the way from Γ to X", "from_the_edge_when_undoped_eV": 0.684, "change_eV": null}], "impurity_bands_in_the_gap": [{"mean_eV": 0.76, "range_eV": [0.07, 0.99], "filled_percent": 50, "on_the_dopant_percent": 4, "on_its_neighbours_percent": 28, "can_hold_electrons": 2}], "energies_looked_at_eV": [-1.1, 2.7]}, "LAK, a meta-GGA made for gaps and bonding": {"k_mesh": "5×5×5, through Γ", "spin": "It was run without spin.", "outcome": "The dopant mixes so strongly with the host's conduction band that its electrons are neither clearly free nor clearly bound, so they are given no number, Fermi level or mass.", "conduction_edge": {"note": "It isn't well defined, since the dopant spreads its weight over levels that lie well apart.", "split_between": [{"shift_eV": -0.982, "weight_percent": 28}, {"shift_eV": 0.052, "weight_percent": 39}, {"shift_eV": 0.099, "weight_percent": 14}]}, "valence_edge": {"shift_eV": -0.106, "weight_kept_percent": 85, "on_the_dopant_percent": 1.0}, "next_valleys": [{"band": "conduction", "at": "L", "from_the_edge_when_undoped_eV": 0.126, "change_eV": null}, {"band": "conduction", "at": "0.81 of the way from Γ to X", "from_the_edge_when_undoped_eV": 0.455, "change_eV": null}], "conduction_band_at_the_level_that_one_electron_for_each_dopant_would_reach": {"slope_over_the_undoped_band's": 0.81, "at_each_pair_of_k_points": [0.79, 0.79, 0.88, 0.77], "with_only_the_seven_nearest_put_down_to_the_array": 0.77, "with_the_array's_own_slowing": 0.69, "weight_kept_percent": 60, "on_the_dopant_percent": 0.9, "mostly_in_its_shell": "p", "on_the_replaced_atom_when_undoped_percent": 1.6}, "impurity_bands_in_the_gap": [{"mean_eV": 0.55, "range_eV": [0.0, 0.75], "filled_percent": 50, "on_the_dopant_percent": 5, "on_its_neighbours_percent": 27, "can_hold_electrons": 2}], "energies_looked_at_eV": [-1.2, 2.3]}, "no_result": {"HSE06": "It wasn't run in this cell."}}, "run_times": ["PBEsol relaxation of a doped cell in VASP, 6 runs (64 atoms): 152 to 383 s each on 16 vCPUs (AMD EPYC).", "r²SCAN relaxation of a doped cell in VASP, 4 runs (64 atoms): 1,405 to 8,202 s each on 32 vCPUs (AMD EPYC, Intel Xeon).", "r²SCAN bands of the doped cell in VASP (64 atoms): 1,812 s on 32 vCPUs (AMD EPYC).", "r²SCAN stress of the doped cell in VASP (64 atoms): 3,322 s on 32 vCPUs (Intel Xeon).", "r²SCAN stress of the undoped cell in VASP (64 atoms): 1,330 s on 32 vCPUs (Intel Xeon).", "r²SCAN bands of the undoped cell in VASP (64 atoms): 1,064 s on 32 vCPUs (AMD EPYC).", "TASK bands of the doped cell in VASP (64 atoms): 5,575 s on 32 vCPUs (AMD EPYC).", "TASK bands of the undoped cell in VASP (64 atoms): 1,383 s on 32 vCPUs (AMD EPYC).", "LAK bands of the doped cell in VASP (64 atoms): 2,531 s on 32 vCPUs (Intel Xeon).", "LAK bands of the undoped cell in VASP (64 atoms): 1,445 s on 32 vCPUs (Intel Xeon)."]}